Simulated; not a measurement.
{"formula": "Sc2PaMoO8", "space_group": "Cmmm", "property": "magnetic ordering temperature, exchange couplings and magnons", "method": {"name": "r²SCAN fit to collinear orders' energies, with a classical Monte Carlo", "program": "The DFT code and UppASD 6.0.2", "known_error": "On insulators in our tests, it came within a quarter of the measured ordering temperature for 8 of 17, and was mostly too high."}, "notes": ["These values belong to the calculated collinear order, which may well not be the real one, and another order would have others.", "The couplings are from the energies of collinear orders, with the relaxed crystal held. 10 runs were made, in cells of up to 24 atoms. The k-meshes have 54 to 72 points.", "They are fitted to E = −Σ J e·e over pairs of unit vectors, so a positive J favours parallel spins. There are 5 couplings, out to 9.4 Å, which take in those of longer bonds. The fit has no separate term for one bond within that reach, at 6.85 Å, so its coupling is either missing or taken in by others. They have as many terms as there are energies, so nothing tests the fit.", "The model leaves out anisotropy, which can hold a collinear order against a small gain.", "The Curie–Weiss temperature is much rougher than an ordering temperature, and can have the wrong sign where couplings compete.", "A coupling's neighbours are the number of such pairs that an atom of its first site has, on average.", "With the same couplings, quantum spins S would have mean-field and Curie–Weiss temperatures (S + 1)/S times as large as these classical ones.", "The values leave out spin–orbit coupling.", "The remaining notes are on the crystal's structure and ground state.", "Few compounds of Pa have been made, so a missing competing phase is likelier than usual.", "r²SCAN can choose the wrong magnetic order, or give one to a crystal that really has none."], "caution": "Some of these results are doubtful; see the notes after them.", "structure": {"cell": {"a": 6.746, "b": 6.849, "c": 6.552}, "sites": [["Sc", "4k", 0, 0, 0.2562], ["Pa", "2b", 0.5, 0, 0], ["Mo", "2c", 0.5, 0, 0.5], ["O", "4g", 0.1882, 0, 0], ["O", "4h", 0.2177, 0, 0.5], ["O", "8n", 0, 0.3048, 0.2695]], "relaxed_in": "r²SCAN", "starting_structure": "a calculated one from the Alexandria database"}, "values": {"neel_temperature_K": null, "mean_field_temperature_K": 39, "curie_weiss_temperature_K": -4.2, "model_keeps_the_order": false, "magnon_bandwidth_meV": null, "mean_spins_with_what_they_induce_μB": {"Mo": 1.0}, "chief_couplings": [{"pair": "Mo–Mo", "distance_Å": 4.81, "neighbours": 4, "spins": "half opposed", "J_meV": 0.42}, {"pair": "Mo–Mo", "distance_Å": 6.55, "neighbours": 2, "spins": "parallel", "J_meV": 1.8}, {"pair": "Mo–Mo", "distance_Å": 6.75, "neighbours": 2, "spins": "opposed", "J_meV": -3.18}, {"pair": "Mo–Mo", "distance_Å": 8.13, "neighbours": 8, "spins": "half opposed", "J_meV": 0.0}, {"pair": "Mo–Mo", "distance_Å": 9.4, "neighbours": 4, "spins": "opposed", "J_meV": 0.0}]}, "ground_state": {"method": "r²SCAN", "program": "dft", "energy_above_hull_meV_per_atom": 72, "magnetic_order": "antiferromagnetic"}, "notes_on_the_results": {"notes": ["All of one atom's couplings add up to: Mo +9.97 meV. In such a sum each counts as positive where it favours this order. In the model, parallel spins lie 5.5 meV per spin above this order, with the structure held.", "Cooled in UppASD, the model ends in a spiral or canted state, 0.03 meV per spin below this order. That gain is 0.5% of the cooled state's energy. In that state the Mo–Mo pairs at 4.81 Å that are opposed in this order have a mean cosine of −0.17, and the Mo–Mo pairs at 4.81 Å that are parallel in this order have a mean cosine of +0.31.", "In a classical Monte Carlo (UppASD) the cooled state orders at 17 K, against 39 K in mean field. Since that state isn't the collinear order that was calculated, only the mean-field figure, which is nearly the same for both, is given as a value. In one direction the order has next to no stiffness, so the Monte Carlo's figure depends much on the shape of the sample that was simulated, and isn't given as a value.", "The remaining notes are on the crystal's structure and ground state.", "Without a U, the gap in r²SCAN of a compound with moments on an open d shell can be several times too narrow."]}, "run_times": {"this_property": ["r²SCAN single point, 8 runs (24 atoms, spin-polarised): from 11 s to 20 s (both of those: 72 k-points) on 16 vCPUs (Intel Xeon), summing to 2.0 min.", "r²SCAN single point, 2 runs (24 atoms, 54 k-points, spin-polarised): 38 to 54 s each on 4 vCPUs (Intel Xeon).", "UppASD, classical Heisenberg Monte Carlo temperature scan with the model's ground state (2 spins and 20 couplings per cell, supercells of some thousands of spins): 48 s on 16 vCPUs (AMD EPYC).", "Together these used 51 vCPU-minutes."]}}